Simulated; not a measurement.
{"formula": "GdCo4B4", "space_group": "P4_2/nmc", "property": "orbital make-up of the electronic states", "method": {"name": "r²SCAN, with Löwdin's projections of the states", "program": "our DFT code", "known_error": "In our tests on 61 crystals, our DFT code and VASP agreed within 0.05 eV on a centre and 1 point on a share nine times in ten, but another choice of orbitals often changes a share by 10 to 60% of itself, and typically moves a centre by 0.1 eV, or by 0.3 for an early metal's d and 0.7 for a metal's p."}, "notes": ["Our DFT code projects the states on free atoms' orbitals, made orthogonal by Löwdin's method, and our own script averages over energy, so counts and shares are approximate.", "A shell's centre is the mean energy of the middle 80% of its filled states, over all its element's atoms, and its marks are the means around their 10% and 90% points. Its count includes its share of the bonds, so a formally empty shell has one too.", "r²SCAN puts Gd's filled 4f states about 3 eV too high, and its empty ones too low.", "Energies are from the Fermi level, and states are counted down to −12 eV, or −17 for Gd 5d and B 2p. A shell may have gaps between its marks, so its centre is a mean and needn't be a level. Weight in a distant band can pull a mark far out, and the centre too.", "Densities of states are of both spins, and are converged to about 5%, except beside narrow peaks and in dips. Those at the Fermi level are averaged over about 0.1 eV, so beside a steep edge they take in its tail.", "The rest of the states lies in shells that aren't named, such as most elements' outer s, or in no orbital, as between the atoms. Most metals' empty p shells aren't projected on, so their neighbours' counts and shares take in part of that weight.", "The d shell of Gd is wide enough to take in part of the neighbours' states, so its weight in the filled states and at the Fermi level can be too high.", "These states are calculated without spin–orbit coupling, which would split Gd 4f.", "The remaining notes are on the crystal's structure and ground state.", "A real form can lie above another if it is made at high pressure or temperature. DFT can also misrank two forms, as r²SCAN puts rutile above anatase, and hcp Co above bcc.", "r²SCAN puts the magnetic metals Cr, Fe and Co too low in energy beside many of their compounds, so one that has been made can seem unstable, most of all where that element is among its competing phases.", "r²SCAN can give a metal moments that are too large, or that the real one lacks, and can choose the wrong order."], "structure": {"origin_choice": 2, "cell": {"a": 5.015, "c": 6.947}, "sites": [["Gd", "2a", 0.75, 0.25, 0.75], ["Co", "8g", 0.25, 0.5054, 0.6169], ["B", "8g", 0.25, 0.0748, 0.9093]], "relaxed_in": "r²SCAN", "starting_structure": "a calculated one from the Materials Project"}, "values": {"filled_shells": {"Gd 5d": {"electrons_per_atom": 2.3, "centre_eV": -3.87, "lower_mark_eV": -9.3, "upper_mark_eV": -0.7}, "Gd 4f": {"electrons_per_atom": 7.1, "centre_eV": -4.26, "lower_mark_eV": -4.5, "upper_mark_eV": -4.0}, "Co 3d": {"electrons_per_atom": 7.8, "centre_eV": -2.46, "lower_mark_eV": -5.0, "upper_mark_eV": -0.9}, "B 2p": {"electrons_per_atom": 2.6, "centre_eV": -4.51, "lower_mark_eV": -8.0, "upper_mark_eV": -1.7}}, "states_at_the_fermi_level_per_eV_per_atom": 0.29, "mean_states_per_eV_per_atom_in_ranges_from_the_fermi_level": {"−1.5 to 0 eV": 0.76, "−0.3 to 0 eV": 0.29, "0 to 0.3 eV": 0.35, "0 to 1.5 eV": 0.5}, "shares_at_the_fermi_level_percent": {"Co 3d": 60, "B 2p": 22, "Gd 5d": 11, "the rest": 6}, "states_at_the_fermi_level_per_eV_per_atom_of_its_element": {"Gd 5d": 0.29, "Gd 4f": 0.01, "Co 3d": 0.39, "B 2p": 0.14}}, "ground_state": {"method": "r²SCAN", "program": "our DFT code", "energy_above_hull_meV_per_atom": 22, "magnetic_order": "ferromagnetic"}, "notes_on_the_results": {"notes": ["Within 1.5 eV of the Fermi level the density of states, per eV and atom and averaged over about 0.1 eV, is highest (1.47) at the lower end of that range. Within 1.5 eV of the Fermi level it is lowest (0.26) at −0.35 eV.", "The remaining notes are on the crystal's structure and ground state.", "The crystal lies 22 meV per atom above another structure of this formula, one built by analogy with a form of SmCo₄B₄, in space group P4_2/n."]}, "run_times": {"this_property": ["Our DFT code, r²SCAN single point with density of states (18 atoms, 245 k-points, 1,690-point k-mesh for the density of states, spin-polarised): 59 s on 16 vCPUs (AMD EPYC)."]}}